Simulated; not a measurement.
{"formula": "Mg2Ga6Sn", "space_group": "Imm2", "property": "Bader charges", "method": {"name": "r²SCAN, with Bader's analysis of the density", "program": "our DFT code", "known_error": "In our tests on over 100 crystals, our DFT code's and VASP's mean charges of an element differed by 0.01 e in the median, and by about 0.3 e at most, in perchlorates, where our DFT code's match a calculation with all the electrons."}, "notes": ["Sites are numbered by element in the order of the structure's list, and are given only where an element's atoms differ by 0.05 e or more.", "A Bader charge is not an oxidation state: in a salt it's usually smaller, and in an alloy it also counts how the atoms share the space.", "Our own script averages the atoms' charges, and gives any maximum of the density on a bond between two like atoms of a non-metal or metalloid to those atoms.", "Electrons between the atoms, as in an electride, count as an atom's unless the density has a maximum there.", "The values leave out spin–orbit coupling.", "The remaining notes are on the crystal's structure and ground state.", "r²SCAN puts grey tin, the reference for Sn, about 0.1 eV per atom too far below white tin, the metal (against the real difference in Mehl et al., arXiv:2010.07168). So a metal's formation energy can be about 0.1 eV too high for each Sn atom, as our fit to measured intermetallics also finds, with a wide scatter. That changes its energy above the hull only where elemental Sn is a competing phase."], "structure": {"cell": {"a": 4.042, "b": 6.922, "c": 12.857}, "sites": [["Mg", "2a", 0, 0, 0], ["Mg", "2a", 0, 0, 0.2456], ["Ga", "4d", 0, 0.1882, 0.4344], ["Ga", "4d", 0, 0.1926, 0.8133], ["Ga", "4d", 0, 0.3091, 0.6212], ["Sn", "2b", 0, 0.5, 0.161]], "relaxed_in": "r²SCAN", "starting_structure": "a calculated one from the Alexandria database"}, "values": {"mean_charges_e": {"Mg": 1.56, "Ga": -0.55, "Sn": 0.16}, "charges_of_unlike_sites_e": {"Ga1": -0.36, "Ga2": -0.48, "Ga3": -0.8}, "mean_basin_volumes_Å3": {"Mg": 6.7, "Ga": 23.3, "Sn": 26.6}}, "ground_state": {"method": "r²SCAN", "program": "our DFT code", "energy_above_hull_meV_per_atom": 82, "magnetic_order": "none"}, "run_times": {"this_property": ["Our DFT code, r²SCAN single point with Bader charges (9 atoms, 480 k-points): 50 s on 4 vCPUs (AMD EPYC)."]}}